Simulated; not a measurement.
{"formula": "CaPtSi3", "space_group": "I4mm", "property": "barrier to an atom's migration", "of": {"atom": "Si", "mechanism": "vacancy", "path": "the easiest"}, "method": {"name": "a search for hops in the learned potential PET-MAD, which gave no path to be calculated in r²SCAN", "program": "UPET 0.3.1 and ASE 3.30", "known_error": "For vacancies in eight pure metals in our tests, plain r²SCAN missed measured barriers by 0.12 eV on average."}, "notes": ["Within one search, any second potential only recalculates the energies, with no atom moved, and its figures aren't given here.", "The values leave out spin–orbit coupling."], "caution": "Some of these results are doubtful; see the notes after them.", "values": {"barrier_eV": null}, "structure": {"cell": {"a": 4.224, "c": 9.851}, "sites": [["Ca", "2a", 0, 0, 0], ["Pt", "2a", 0, 0, 0.358], ["Si", "2a", 0, 0, 0.5994], ["Si", "4b", 0, 0.5, 0.2407]], "relaxed_in": "r²SCAN", "starting_structure": "a calculated one from the Materials Project"}, "ground_state": {"method": "r²SCAN", "program": "dft", "energy_above_hull_meV_per_atom": 12, "magnetic_order": "none"}, "notes_on_the_results": {"notes": ["No barrier is given, since in the learned potential PET-MAD an atom of Pt leaves its own site and fills the vacancy, which is then no longer one of Si.", "The search ran in the learned potential PET-MAD, in a supercell of 45 atoms that repeats every 9.9 Å, with the crystal's lattice held. The vacancy and its saddles were then relaxed again in a cell of 270 atoms (17.3 Å), whose energies are given.", "The vacancy can rest in several forms. The lowest turned up only along one of the paths, and is split, with one Si between two empty sites, Si1 and Si2, that lie 4.12 Å apart (that Si has 3 Si at 2.42 Å and 1 Pt at 2.42 Å, and 1 atom of Pt has moved 2.5 Å). Another, which is 0.16 eV higher, is at Si2. Another, which is 1.06 eV higher, is at Si1.", "Energies are counted from the vacancy's lowest form. The vacancy's lowest hops are one from Si2 to Si2, of 2.99 Å along ⟨110⟩, with its saddle at 1.36 eV; one from Si2 to Si1, of 2.53 Å in the ac plane, at 1.49 eV; one from Si2 to Si2, of 4.22 Å along a, at 3.01 eV; one from Si2 to Si1, of 4.12 Å in the bc plane, at 3.21 eV; one from Si2 to Si2, of 4.93 Å along c, at 3.86 eV. Of 10 candidate hops, 8 were followed to a saddle, and 1 of those proved to be several hops in a row.", "As the potential relaxes them, without DFT, the hops that it followed to a saddle cross the crystal in the ab plane at 1.36 eV, which fails a check and may be far off. That figure doesn't count as a value. Every barrier, place, length and energy here, but the perfect crystal's, comes from structures that the learned potential relaxed and DFT didn't."]}, "run_times": {"this_property": ["The learned potential PET-MAD, relaxations and nudged elastic bands for a vacancy's hops, then single points of the smaller cell in PET-OMat (44 atoms, at least 8 paths, minima and saddles relaxed again with 269 atoms): 2.3 h on 16 vCPUs (AMD EPYC)."]}}